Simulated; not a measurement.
{"formula": "Cs2AlCl5", "space_group": "P2_1/c", "property": "Bader charges", "method": {"name": "r²SCAN+rVV10, with Bader's analysis of the density", "program": "our DFT code", "known_error": "In our tests on over 100 crystals, our DFT code's and VASP's mean charges of an element differed by 0.01 e in the median, and by about 0.3 e at most, in perchlorates, where our DFT code's match a calculation with all the electrons."}, "notes": ["A Bader charge is not an oxidation state: in a salt it's usually smaller, and in an alloy it also counts how the atoms share the space.", "Our own script averages the atoms' charges, and gives any maximum of the density on a bond between two like atoms of a non-metal or metalloid to those atoms.", "The remaining notes are on the crystal's structure and ground state.", "The gap of a halide in r²SCAN+rVV10 is typically 25 to 35% too narrow, by our tests."], "caution": "The crystal's structure or ground state is in some doubt; see the notes after the results.", "values": {"mean_charges_e": {"Cs": 0.88, "Al": 2.46, "Cl": -0.84}, "mean_basin_volumes_Å3": {"Cs": 38.7, "Al": 4.5, "Cl": 36.1}}, "structure": {"cell": {"a": 12.967, "b": 8.744, "c": 9.618, "beta": 102.22}, "sites": [["Cs", "4e", 0.0092, -0.0085, 0.2572], ["Cs", "4e", 0.3469, 0.1654, 0.0873], ["Al", "4e", 0.3141, 0.6623, 0.0765], ["Cl", "4e", 0.095, 0.2475, 1.0261], ["Cl", "4e", 0.1807, 0.8112, 0.0352], ["Cl", "4e", 0.3123, -0.0181, 0.3953], ["Cl", "4e", 0.309, -0.0228, 0.7583], ["Cl", "4e", 0.4582, 0.707, 0.6195]], "relaxed_in": "r²SCAN+rVV10", "starting_structure": "a calculated one from the Alexandria database"}, "ground_state": {"method": "r²SCAN+rVV10", "program": "our DFT code", "energy_above_hull_meV_per_atom": 28, "magnetic_order": "none"}, "notes_on_the_results": {"notes": ["The remaining notes are on the crystal's structure and ground state.", "The crystal's relaxation moved far from the starting structure."]}, "run_times": {"this_property": ["Our DFT code, r²SCAN+rVV10 single point with Bader charges (32 atoms, 36 k-points): 39 s on 16 vCPUs (Intel Xeon)."]}}